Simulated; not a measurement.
{"formula": "AuO", "space_group": "C2/c", "property": "Seebeck coefficient against doping and temperature", "of": {"carriers": "holes"}, "method": {"name": "Boltzmann equation at a constant relaxation time, on r²SCAN's bands with spin–orbit coupling", "program": "The DFT code and BoltzTraP2 26.3.1", "known_error": "In our tests on six undoped semimetals at 300 K, it had the wrong sign in four, and missed the measured coefficients by 9 to 177 μV/K. In later tests with the DFT code on ScAs and WSi₂, whose bands overlap by over 1 eV, it had the right signs, and missed their small coefficients by up to 7 μV/K. Our only test on a doped crystal whose bands overlap by over 0.1 eV in r²SCAN was Cu₃SbSe₄, which is really a semiconductor, and there it missed measured coefficients by up to 340 μV/K."}, "notes": ["BoltzTraP2 interpolated the bands from 625 k-points that symmetry leaves distinct, and misses further points near the edges by about 2 meV.", "Each mass is that of one parabolic band with as many holes and the same conductivity or Seebeck coefficient. Those are of the holes alone, and count the undoped crystal's own among them.", "The values without an axis are for grains of all orientations side by side. In so low a symmetry the axes are the conductivity's principal ones, which are found anew at each doping and temperature.", "While one sign of carrier conducts, the coefficient depends on how the relaxation time changes with energy, and not on its length. The second set of values has scattering in proportion to the density of states, which in doped crystals missed measurements by more, nearly always falling short, and sometimes had the wrong sign. Among undoped semimetals it had the measured sign in CoSi, NbP, NbAs, TaAs and ScAs, but on r²SCAN's bands not in Fe₂VAl.", "Doping only moves the Fermi level in the static crystal's bands, which is crude at 10²¹ per cm³. Phonon drag and polarons are left out, and whether the crystal can be so doped or so heated isn't calculated."], "caution": "Some of these results are doubtful; see the notes after them.", "values": {"net_doping_per_cm3": [1e+18, 1e+19, 1e+20, 1e+21], "seebeck_coefficient_microvolt_per_K": {"300 K": [-4, -3, 0, 32], "600 K": [-4, -4, 1, 42], "900 K": [-5, -5, 0, 40]}, "seebeck_coefficient_with_scattering_by_density_of_states_microvolt_per_K": {"300 K": [22, 23, 29, 24], "600 K": [12, 13, 17, 40], "900 K": [18, 19, 23, 57]}, "seebeck_coefficient_by_axis_microvolt_per_K": {"best conducting": {"300 K": [3, 3, 8, 40], "600 K": [10, 10, 16, 59], "900 K": [16, 17, 22, 64]}, "second": {"300 K": [-19, -19, -17, -4], "600 K": [-42, -42, -41, -34], "900 K": [-67, -67, -67, -68]}, "third": {"300 K": [-17, -17, -14, 28], "600 K": [-31, -30, -26, 13], "900 K": [-50, -50, -47, -21]}}, "conductivity_over_relaxation_time_1e18_per_ohm_m_s": {"300 K": [38, 38, 38, 47], "600 K": [46, 46, 46, 53], "900 K": [56, 56, 56, 61]}, "conductivity_over_relaxation_time_by_axis_1e18_per_ohm_m_s": {"best conducting": {"300 K": [77, 77, 78, 110], "600 K": [97, 97, 98, 120], "900 K": [120, 120, 120, 150]}, "second": {"300 K": [27, 27, 27, 25], "600 K": [30, 30, 29, 25], "900 K": [33, 33, 32, 26]}, "third": {"300 K": [8.1, 8.1, 8.0, 8.8], "600 K": [9.7, 9.7, 9.6, 9.8], "900 K": [11, 11, 11, 11]}}, "undoped_seebeck_coefficient_microvolt_per_K": {"300 K": -4, "600 K": -5, "900 K": -5}, "undoped_seebeck_coefficient_with_scattering_by_density_of_states_microvolt_per_K": {"300 K": 22, "600 K": 12, "900 K": 18}, "undoped_seebeck_coefficient_by_axis_microvolt_per_K": {"best conducting": {"300 K": 3, "600 K": 10, "900 K": 16}, "second": {"300 K": -19, "600 K": -42, "900 K": -67}, "third": {"300 K": -17, "600 K": -31, "900 K": -50}}, "undoped_conductivity_over_relaxation_time_1e18_per_ohm_m_s": {"300 K": 38, "600 K": 46, "900 K": 56}, "undoped_conductivity_over_relaxation_time_by_axis_1e18_per_ohm_m_s": {"best conducting": {"300 K": 77, "600 K": 97, "900 K": 120}, "second": {"300 K": 27, "600 K": 30, "900 K": 33}, "third": {"300 K": 8.1, "600 K": 9.7, "900 K": 11}}, "undoped_carriers_of_each_sign_per_cm3": {"300 K": 4.4e+20, "600 K": 5.8e+20, "900 K": 7.6e+20}, "fermi_level_below_the_valence_band_top_eV": {"300 K": [0.14, 0.14, 0.15, 0.23], "600 K": [0.14, 0.15, 0.15, 0.23], "900 K": [0.15, 0.15, 0.16, 0.23]}, "conductivity_mass_in_electron_masses": {"300 K": [0.51, 0.51, 0.52, 0.64], "600 K": [0.59, 0.59, 0.6, 0.7], "900 K": [0.68, 0.68, 0.68, 0.75]}, "seebeck_mass_in_electron_masses": {"300 K": [1.3, 1.3, 1.3, 1.4], "600 K": [1.4, 1.4, 1.4, 1.5], "900 K": [1.5, 1.5, 1.5, 1.5]}, "highest_power_factor_over_relaxation_time_1e10_W_per_m_K2_s": {"300 K": 4.8, "600 K": 9.2, "900 K": 9.6}, "doping_at_that_power_factor_per_cm3": {"300 K": 1e+21, "600 K": 1e+21, "900 K": 1e+21}, "seebeck_coefficient_at_that_power_factor_microvolt_per_K": {"300 K": 32, "600 K": 42, "900 K": 40}, "overlap_of_these_bands_eV": 0.2}, "structure": {"cell": {"a": 13.022, "b": 3.833, "c": 5.607, "beta": 113.69}, "sites": [["Au", "4a", 0, 0, 0], ["Au", "4c", 0.25, 0.25, 0], ["O", "8f", 0.1661, 0.0949, 0.627]], "relaxed_in": "r²SCAN", "starting_structure": "a calculated one from the Open Quantum Materials Database"}, "ground_state": {"method": "r²SCAN", "program": "dft", "energy_above_hull_meV_per_atom": 4, "magnetic_order": "none"}, "notes_on_the_results": {"notes": ["The undoped crystal's own electrons and holes change the coefficient by 10 μV/K or more up to 10²⁰ per cm³ at 300 K, up to 10²¹ at 600 K and up to 10²¹ at 900 K, and the second set's often at heavier doping and lower temperature too. Those values, of which some even have their sign reversed, hang on the overlap, and on giving electrons and holes the same relaxation time. r²SCAN can close a real gap. HSE06 gives these bands a gap of 0.08 eV.", "The bands have an overlap of 0.20 eV, against an overlap of 0.19 eV without spin–orbit coupling. A narrow gap or an overlap can change much with the method, and these results with it.", "Within 0.3 eV of their top, the valence bands have maxima at a point near k = (1, 0.25, 0) (2 valleys) and at Γ (one valley, 0.21 eV lower). Here k is in the reciprocal axes of the conventional cell. Valleys with a barrier of under 15 meV between them count as one.", "If the real crystal has a gap, even HSE06 may leave it too narrow or closed, since the structure was relaxed without one, which can move the bonds that set it.", "The undoped values hang on the overlap, and the coefficient above all on the assumption that electrons and holes have the same relaxation time. At 300, 600 and 900 K the two sets disagree even in its sign, so the bands alone don't settle it.", "The highest power factor is sought among the dopings of 10¹⁷ to 10²¹ per cm³ that give the coefficient the carriers' own sign, and leave the Fermi level within 0.5 eV of the overlap. At 300, 600 and 900 K it is still rising at one of those limits. At 300, 600 and 900 K its coefficient is under 100 μV/K in size, so the carriers' own conduction of heat would leave a poor thermoelectric.", "The remaining notes are on the crystal's structure and ground state.", "The ground state's bands, in r²SCAN, touch or overlap only slightly, and that functional can close a real gap."]}, "run_times": {"this_property": ["r²SCAN+SOC single point with band energies, 3 runs (8 atoms, 432 k-points): from 19 s (bands at 94 k-points) to 46 s (bands at 302 k-points) on 16 vCPUs, summing to 96 s.", "BoltzTraP2, band interpolation and Boltzmann transport (8 atoms, 3 bands, 625 irreducible k-points): 7 s on 4 vCPUs (Intel Xeon).", "BoltzTraP2, band interpolation and search for valleys (8 atoms, 3 bands, 625 irreducible k-points): 6 s on 4 vCPUs (Intel Xeon).", "Together these used 26 vCPU-minutes."]}}